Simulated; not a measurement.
{"formula": "KAu(IO3)4", "space_group": "C2", "property": "point defect", "of": {"defect": "Au vacancy"}, "method": {"name": "r²SCAN supercell at one k-point, searched from several starting structures in PBEsol, corrected for its size, and set against HSE06's band edges", "program": "VASP 6.6.1, with our DFT code for the band edges and the permittivity, and pydefect 0.10.1 for the correction", "known_error": "This sort of defect wasn't checked systematically, but donors' levels deeper than 0.1 eV were 0.4 eV from measured ones on average, and anion vacancies' 0.6 eV, and localised holes were up to 0.8 eV too deep; formation energies were 0.5 eV off for Schottky and Frenkel pairs, nearly all in halides, and a like calculation of neutral oxygen vacancies was 0.8 eV off."}, "notes": ["Charges from +3 to −3 were calculated, in a supercell of 72 atoms whose images lie 10.0 Å apart. There, at one mean-value k-point, away from Γ, VASP relaxed 45 defect structures with PBEsol, and then, with r²SCAN, the best at each charge that the defect held. A relaxation stops, often at its first step in the second functional, once it is predicted to gain under 4 meV more in the first or 8 meV in the second, and that gain is counted. One that runs out of steps may have up to 50 meV left. The size correction (after Kumagai and Oba) uses a static permittivity of 6.8 to 11.2 by axis.", "The remaining notes are on the crystal's structure and ground state.", "In our tests on compounds of Rh, Ir, Pd, Pt or Au with oxygen or a halogen, the gap in r²SCAN was typically 30 to 50% narrower than HSE06's, which may itself be too wide."], "caution": "Some of these results are doubtful; see the notes after them.", "values": {"host_band_gap_eV": 3.74, "stable_charges": [3, 1, -1, -3], "further_charges_may_be_stable": true, "transition_levels": [{"charges": "+3/+1", "above_valence_band_eV": null, "below_conduction_band_eV": null}, {"charges": "+1/-1", "above_valence_band_eV": 1.98, "below_conduction_band_eV": 1.75}, {"charges": "-1/-3", "above_valence_band_eV": 2.45, "below_conduction_band_eV": 1.29}], "formation_energy_with_fermi_level_at_valence_band_top_eV": {"+3": null, "+2": -0.13, "+1": null, "0": 2.87, "-1": 4.69, "-3": 9.59}, "formation_energy_with_fermi_level_in_mid_gap_eV": 2.59, "growth_for_these_energies": {"chemical_potentials_from_elements_at_0_K_eV": {"Au": -0.36}, "in_equilibrium_with": ["solid K₂Au(IO₃)₅ from the Materials Project", "solid Au₂O₃ from the Materials Project"]}, "unpaired_electrons": {"+3": 0, "+1": 2, "-1": 0, "-3": 0}, "capture_of_a_carrier": {"charge_before": 0, "captures": "electron", "zero_phonon_line_eV": 1.92, "relaxation_energy_eV": null, "mean_phonon_energy_meV": null, "huang_rhys_factor": null, "classical_barrier_to_nonradiative_capture_eV": null, "emission_peak_if_radiative_eV": null, "emission_width_at_300_K_eV": null}}, "structure": {"cell": {"a": 13.477, "b": 5.485, "c": 8.373, "beta": 108.96}, "sites": [["K", "2a", 0, -0.008, 0], ["Au", "2b", 0, 0.8187, 0.5], ["I", "4c", 0.1533, 0.506, 0.3423], ["I", "4c", 0.1786, 0.5553, 0.8341], ["O", "4c", 0.0263, 0.4297, 0.1983], ["O", "4c", 0.1029, 0.8366, 0.7308], ["O", "4c", 0.1177, 0.82, 0.4043], ["O", "4c", 0.15, 0.3466, 0.5291], ["O", "4c", 0.1984, 0.1473, 0.1888], ["O", "4c", 0.1962, 0.6819, 0.0409]], "relaxed_in": "r²SCAN", "starting_structure": "a calculated one from the Materials Project"}, "ground_state": {"method": "r²SCAN", "program": "our DFT code", "energy_above_hull_meV_per_atom": 0, "magnetic_order": "none"}, "notes_on_the_results": {"notes": ["Aligned by the mean electrostatic potential, HSE06's valence-band top lies 0.69 eV below r²SCAN's, and its conduction-band bottom 0.44 eV above r²SCAN's, whose gap is 2.61 eV with the supercell's settings. These values leave out spin–orbit coupling, which widens the ground state's gap by 0.02 eV. Unless it is said below, a deep level stays put while those edges move, so its depth changes by that edge's shift.", "A charge between +3 and +1 may be stable too. The level (+1/−1) takes more than one electron at once (negative U), and there the charge 0 lies 0.16 eV higher. The level (−1/−3) takes more than one electron at once (negative U), and there the charge −2 lies 0.12 eV higher with its hole self-trapped (and its self-interaction taken out).", "At a charge of −3, its 4 nearest O (at first 1.99 Å away) move by up to 0.4 Å outwards. At a charge of −1, one O atom nearby moves 1.1 Å, and then has 1 O at 1.43 Å, while 3 other O atoms move 0.6 to 0.8 Å. At a charge of +1, with two unpaired electrons and 98% of the atoms' spin on two O, one O atom nearby moves 1.3 Å, and then has 1 O at 1.23 Å, while 2 other O atoms move 0.7 to 0.8 Å. At a charge of +3, one O atom nearby moves 1.5 Å towards the site, and then has 2 O at 1.37 to 1.57 Å, while one other O atom moves 1.3 Å towards the site, and 4 atoms have between them formed 3 O–O bonds of 1.37 to 1.57 Å.", "By these energies the crystal can't form from I₂ and O₂ at 1000 K and 1 bar (−1.06 eV for I and −1.10 eV for O), so the growth that needs the least of those gases is taken, whether or not it is the best.", "The energy for the charge of −2 is that of a trapped hole, with its self-interaction taken out.", "At a charge of 0 the defect can capture an electron from the conduction-band bottom, which frees 1.92 eV. The energy that the atoms then give to phonons is uncertain, since before they move the captured carrier may lie partly in a band, so it isn't given, and nor is what follows from it. Any error in HSE06's gap passes into these energies. This capture is at the level (0/−1), 1.82 eV above the valence-band top and 1.92 eV below the conduction-band bottom. That isn't among the levels above, since the state at a charge of 0 misses being stable by 0.16 eV where it comes nearest. In that state, with one unpaired electron and 90% of the atoms' spin on two O, its 4 nearest O (at first 1.99 Å away) move by up to 0.2 Å outwards and 0.3 Å inwards, and two O have formed a bond of 1.30 Å. The electron is taken from its band's edge, though by this method it first traps itself in this crystal, by 0.88 eV, which would lower the zero-phonon line by as much.", "At a charge of +3 at least one starting structure didn't settle, or rearranged the whole cell, and is left out. At a charge of −1 or above, the vacancy's holes can bond the anions around it in many ways. So further starting structures brought those anions together, or moved one towards the empty site. The most promising new structures, if any, were also relaxed in r²SCAN, and count where it finds them clearly lower. A still lower one isn't ruled out.", "With the Fermi level at the conduction-band bottom, K on Au's site and a distant vacancy of K together cost 0.7 eV less, so there this vacancy may turn into such a pair.", "With the Fermi level at the valence-band top, the formation energy is 7.26 eV at a charge of −2. By these runs that charge is never stable.", "With the Fermi level near enough to the valence-band top, or less than 0.54 eV below the conduction-band bottom, its energy may be below zero, and if so it would form until it had pushed the Fermi level back.", "The size correction reaches 2.2 eV, so the energy at a charge of −3 is less sure. Each charge's spin was chosen at a k-point that splits degenerate levels, and in PBEsol unless another came close there, so a higher one may be the true one. Only the nearest neighbours are listed, so longer bonds may be left out. HSE06 often makes so wide a gap too narrow, by a few tenths of an eV or, in the widest, by over 2 eV, so levels may lie further from one edge or both than is given, and one just inside the true gap may be missed. The edges' error also passes into the formation energies of charged states, and of those with a shallow or localised carrier.", "Another form of this crystal is 2 meV per atom lower, so this one may be unstable to a distortion that this supercell can't hold.", "At one or more charges, the potentials at the distant atoms, on which the correction for the supercell's size is aligned, disagree among themselves. So that correction is unusually uncertain there, and the values that it's likeliest to spoil aren't given."]}, "run_times": {"this_property": ["Our DFT code, r²SCAN single point (18 atoms, 36 k-points): 22 s on 4 vCPUs (Intel Xeon).", "Our DFT code, HSE06 single point with band energies (18 atoms, 36 k-points, bands at 3 k-points): 4.1 min on 16 vCPUs (Intel Xeon).", "Our DFT code, r²SCAN single point with band energies (18 atoms, 72 k-points, bands at 4 k-points): 38 s on 4 vCPUs (Intel Xeon).", "Our DFT code, r²SCAN DFPT Γ-point phonons, permittivity and Born charges with their ground state (18 atoms, 50 k-points, further k-points of its own for the field's response): 96 s on 16 vCPUs (Intel Xeon).", "pydefect, finite-size charge corrections, 61 runs: 2 to 6 s each on 4 vCPUs, summing to 2.5 min.", "Its runs, timed or not, include those on the perfect crystal, and any on an element, but not those behind its hull of competing phases."]}}